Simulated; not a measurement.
{"formula": "CsHS3", "space_group": "P2_1", "property": "effective masses", "method": {"name": "r²SCAN+rVV10 without spin–orbit coupling or phonons, as the bare bands' conductivity masses, averaged over each edge's carriers at 300 K", "program": "The DFT code and BoltzTraP2 26.3.1", "known_error": "We have no test on bands as narrow as its holes', whose masses depend strongly on the functional, and whose real carriers often hop as small polarons, while in our tests the electrons' masses of 12 semiconductors were 8% off HSE06's."}, "notes": ["A carrier's mass is the harmonic mean over directions.", "The distance to the next band is the least at one k-point, among the states within 0.1 eV of the edge.", "Values are capped at 50 mₑ. A heavier mass is only rough, and the interpolation's noise can make it far too light.", "Coordinates of k are in the reciprocal axes of the conventional cell.", "The remaining notes are on the crystal's structure and ground state.", "The gap in r²SCAN+rVV10 is typically 20 to 30% too narrow, by our tests."], "caution": "The crystal's structure or ground state is in some doubt; see the notes after the results.", "structure": {"cell": {"a": 4.771, "b": 8.258, "c": 7.565, "beta": 116.6}, "sites": [["Cs", "2a", 0.1551, 0, 0.2111], ["H", "2a", 0.3652, 0.4807, 0.2272], ["S", "2a", 0.0102, 0.8766, 0.6264], ["S", "2a", 0.205, 0.5713, 0.3101], ["S", "2a", 0.4025, 0.808, 0.8748]], "relaxed_in": "r²SCAN+rVV10", "starting_structure": "a calculated one from the Alexandria database"}, "values": {"electron_mass_mₑ": 1.2, "electron_masses_by_direction_mₑ": {"at 9° from the normal to the ab plane": 0.93, "along b": 1.2, "at 9° from a": 1.5}, "electron_density_of_states_mass_mₑ": 1.1, "effective_density_of_conduction_states_at_300_K_per_cm3": 3e+19, "conduction_bottom_at": "zone-boundary point k = (0.5, 0, 0)", "distance_to_the_next_conduction_band_eV": 0.71, "hole_mass_mₑ": 3.2, "hole_masses_by_direction_mₑ": {"along a": 1.2, "along b": 8.1, "normal to the ab plane": "over 50"}, "hole_density_of_states_mass_mₑ": 6.2, "effective_density_of_valence_states_at_300_K_per_cm3": 3.9e+20, "valence_top_at": "zone-boundary point k = (0, 0, 0.5)", "distance_to_the_next_valence_band_eV": 0.0}, "ground_state": {"method": "r²SCAN+rVV10", "program": "dft", "energy_above_hull_meV_per_atom": 29, "magnetic_order": "none"}, "notes_on_the_results": {"notes": ["Holes, whose edge lies at the zone-boundary point k = (0, 0, 0.5): 1.25 mₑ along a, 8.10 along b and 83 normal to the ab plane, with a harmonic mean of 3.20. Their density-of-states mass, with all bands and valleys, is 6.24 mₑ. At the edge's own wavevector, the next band lies 0.08 eV lower. Among the states within 0.1 eV of the edge, that vertical distance falls to zero.", "The remaining notes are on the crystal's structure and ground state.", "The crystal's relaxation moved far from the starting structure."]}, "run_times": {"this_property": ["r²SCAN+rVV10 single point with band energies, 5 runs (10 atoms, 45 k-points): from 11 s (bands at 70 k-points) to 24 s (bands at 292 k-points) on 16 vCPUs (Intel Xeon), summing to 89 s.", "r²SCAN+rVV10 single point with band energies (10 atoms, 45 k-points, bands at 1 k-point): 12 s on 4 vCPUs (Intel Xeon).", "BoltzTraP2, band interpolation and Boltzmann transport (10 atoms, 4 bands, 573 irreducible k-points): 5 s on 4 vCPUs (AMD EPYC).", "Together these used 25 vCPU-minutes."]}}